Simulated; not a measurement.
{"title": "On ZnF₂(110) with one added ZnF₂ unit, one Zn atom takes 2 OCH₃ in exchange for the surface's halide", "sort": "ligand exchange", "process": "A model of a step in thermal atomic layer etching. Materials and reagents are varied systematically, so this pair needn't be a known or workable etch.", "surface": "ZnF₂(110) with one added ZnF₂ unit. The reacting atom is the added Zn. It starts with 5 F as neighbours, of which no F is terminal.", "notation": "Each energy is that of its equation's right side less the left, so it's negative where energy is released. What isn't in square brackets is a gas.", "series": [{"series": "On fluorides and fluorinated surfaces, a metal atom takes 2 OCH₃ in exchange for the surface's halide", "what_changes": "the surface", "here": "ZnF₂(110) with one added ZnF₂ unit"}, {"series": "On ZnF₂(110) with one added ZnF₂ unit, one Zn atom takes 2 of an anionic ligand in exchange for the surface's halide", "what_changes": "the ligand", "here": "OCH₃"}, {"series": "On ZnF₂(110) with one added ZnF₂ unit, one Zn atom takes one OCH₃ after another", "what_changes": "their number", "here": 2}, {"series": "On fluorides and fluorinated surfaces, a metal atom takes as many OCH₃ as its valence", "what_changes": "the surface", "here": "ZnF₂(110) with one added ZnF₂ unit"}], "method": {"slab": "The slab was cut from the crystal, at r²SCAN+rVV10's lattice, as a stoichiometric and nonpolar one whose ending the learned potential PET-MAD chose. Both its sides were relaxed in r²SCAN+rVV10 before its lowest atoms were held. One formula unit was then put on top, in the lowest place that the potential found, as a model of a rough surface. For this record DFT relaxed all but the 40 held atoms of the slab's 147 (Zn₄₉F₉₈), in a periodic cell of 13.24 by 14.13 Å at 62° (1.65 nm²) that is 30 Å high.", "dft": "Plane-wave PAW DFT in our DFT code, with a cutoff of 570 eV (around which the plane waves fade out), the Γ point alone, Gaussian smearing of 0.02 eV and a dipole correction. Each gas is one molecule in a box, at the same cutoff. Structures were converged on r²SCAN+rVV10's own forces, to 0.03 eV/Å unless a doubt says otherwise, by our optimiser, in which a learned potential only chooses the next point. Each energy is then a single point with a search for lower electronic states, magnetic ones included. The values in HSE06-D3(BJ), rev-vdW-DF2, RPBE and ωB97M-V are such single points on r²SCAN+rVV10's structures, and not those methods' own minima or saddles. RPBE has no dispersion term, so can put a state that dispersion binds, as it does a large adsorbed molecule, far too high.", "search": "Each changed surface was searched with the potential PET-MAD-S 1.6, learned from r²SCAN without spin, with D3(BJ) added, in 144 to 480 relaxations from random starts, short hot dynamics, ligands placed anew and hops of anions. Only forms in which every ligand is whole and bonded to the reacting atom, and no other metal atom has moved by over 1.6 Å, were counted. Those counts include a deeper search, from new starts and with more moves of anions, for the surface with 2 OCH₃ on its Zn atom and 2 F fewer and the surface without its Zn atom and 2 F. The vacancy was also searched without the limit on moves, which gained 0.1 eV at most. Molecules' shapes and spins were searched with the learned potential OrbMol-v2. DFT relaxed the lowest one or few of each, and its own lowest is given. A lower form may exist.", "crystal": "The bulk crystal is ZnF₂ in the space group P4_2/mnm, relaxed in r²SCAN+rVV10, with a 5×5×7 mesh of k-points."}, "known_errors": ["This sort missed our check against the temperatures at which chlorosilanes and TiCl₄ begin to etch fluoride powders, which tests only an order. Over 17 cases, the energy of an atom's whole removal from one flat face in r²SCAN+rVV10 put 28 of 38 like pairs (74%) in the measured order, where the mark was 75% and chance gives 50%. Those cases rest on seven slabs, and no other ligand or sort of surface was tested.", "A search with twice the effort and another seed led DFT to a form of one of the changed surfaces over 0.1 eV lower in 11 of 46 repeated cases (by up to 1.33 eV). Those repeats were made without any deeper search. On halides, slabs with 1.5 to 2.1 times the atoms changed 12 cases' energies by 0.076 eV on average (2.1% of their mean size), and by at most 0.22. VASP, on the same structures and where it found the same total moments, changed 26 cases' energies by 0.035 eV on average (1.3% of their mean size), and by at most 0.18. A finer k-mesh changed 24 cases' energies by 0.007 eV on average (0.2% of their mean size), and by at most 0.08.", "With two or more ligands on the atom, one search alone can miss a far lower form. ", "Molecules and crystals passed our check of the changes between like cases, against measured or tabulated enthalpies, which include the vibrations that these energies lack. r²SCAN+rVV10's mean errors, with their shares of the enthalpies' mean size, were 0.17 eV (5%) for 19 sublimations of halides, 0.10 eV (9%) for 13 gaseous dimers and adducts, 0.31 eV (33%) for 9 gas reactions that each exchange two to four F for Cl (half of it from InF₃ alone) and 0.33 eV (35%) for 4 reactions that form gaseous acetylacetonates. In the first two groups its values mostly lie above the enthalpies. On r²SCAN+rVV10's structures the four shares were 4, 8, 50 and 52% in HSE06-D3(BJ); 11, 10, 39 and 46% in rev-vdW-DF2; 43, 42, 41 and 53% in RPBE; 4, 5, 35 and 24% in ωB97M-V.", "Energies are electronic ones, extrapolated to no smearing, with no zero-point, thermal or entropy terms and no spin–orbit coupling. They hold for this slab and coverage, and the slab's size wasn't varied for this case.", "These are differences between minima. No barrier was calculated, nor any decomposition of the ligands, and each gas is the one written molecule, though some would condense or form larger ones."], "values": [{"quantity": "energy to take up the last ligand from its acid", "definition": "[the surface with 1 OCH₃ on its Zn atom and 1 F fewer] + CH₃OH → [the surface with 2 OCH₃ on its Zn atom and 2 F fewer] + HF", "eV": {"r²SCAN+rVV10": 0.16, "HSE06-D3(BJ)": 0.15, "rev-vdW-DF2": 0.11, "RPBE": 0.46, "ωB97M-V": 0.17}, "agreement": "The 4 methods with dispersion agree on the sign, and span 0.06 eV, or 38% of r²SCAN+rVV10's value. RPBE, without dispersion, has the same sign as r²SCAN+rVV10."}, {"quantity": "energy for the atom to leave with its ligands", "definition": "[the surface with 2 OCH₃ on its Zn atom and 2 F fewer] → [the surface without its Zn atom and 2 F] + Zn(OCH₃)₂", "eV": {"r²SCAN+rVV10": 3.09, "HSE06-D3(BJ)": 2.7, "rev-vdW-DF2": 2.36, "RPBE": 0.76, "ωB97M-V": 2.98}, "agreement": "The 4 methods with dispersion agree on the sign, and span 0.73 eV, or 24% of r²SCAN+rVV10's value. RPBE, without dispersion, has the same sign as r²SCAN+rVV10."}, {"quantity": "energy for the atom to leave as its plain halide", "definition": "[the starting surface] → [the surface without its Zn atom and 2 F] + ZnF₂", "eV": {"r²SCAN+rVV10": 2.56, "HSE06-D3(BJ)": 2.16, "rev-vdW-DF2": 1.79, "RPBE": 0.72, "ωB97M-V": 2.41}, "agreement": "The 4 methods with dispersion agree on the sign, and span 0.77 eV, or 30% of r²SCAN+rVV10's value. RPBE, without dispersion, has the same sign as r²SCAN+rVV10."}, {"quantity": "energy of the whole removal from this site", "definition": "[the starting surface] + 2 CH₃OH → [the surface without its Zn atom and 2 F] + Zn(OCH₃)₂ + 2 HF", "eV": {"r²SCAN+rVV10": 3.34, "HSE06-D3(BJ)": 2.93, "rev-vdW-DF2": 2.5, "RPBE": 1.55, "ωB97M-V": 3.23}, "agreement": "The 4 methods with dispersion agree on the sign, and span 0.84 eV, or 25% of r²SCAN+rVV10's value. RPBE, without dispersion, has the same sign as r²SCAN+rVV10."}, {"quantity": "energy of the whole removal from the bulk crystal", "definition": "[one Zn atom's share of the bulk crystal] + 2 CH₃OH → Zn(OCH₃)₂ + 2 HF", "eV": {"r²SCAN+rVV10": 3.63, "HSE06-D3(BJ)": 3.35, "rev-vdW-DF2": 2.88, "RPBE": 2.1, "ωB97M-V": 3.55}, "agreement": "The 4 methods with dispersion agree on the sign, and span 0.75 eV, or 21% of r²SCAN+rVV10's value. RPBE, without dispersion, has the same sign as r²SCAN+rVV10."}, {"quantity": "energy to take up the last ligand from another reagent", "definition": "[the surface with 1 OCH₃ on its Zn atom and 1 F fewer] + Si(CH₃)₃(OCH₃) → [the surface with 2 OCH₃ on its Zn atom and 2 F fewer] + SiF(CH₃)₃", "eV": {"r²SCAN+rVV10": -0.39, "HSE06-D3(BJ)": -0.36, "rev-vdW-DF2": -0.39, "RPBE": -0.16, "ωB97M-V": -0.35}, "agreement": "The 4 methods with dispersion agree on the sign, and span 0.04 eV, or 10% of r²SCAN+rVV10's value. RPBE, without dispersion, has the same sign as r²SCAN+rVV10."}, {"quantity": "energy of the whole removal from this site by that reagent", "definition": "[the starting surface] + 2 Si(CH₃)₃(OCH₃) → [the surface without its Zn atom and 2 F] + Zn(OCH₃)₂ + 2 SiF(CH₃)₃", "eV": {"r²SCAN+rVV10": 2.24, "HSE06-D3(BJ)": 1.91, "rev-vdW-DF2": 1.49, "RPBE": 0.32, "ωB97M-V": 2.19}, "agreement": "The 4 methods with dispersion agree on the sign, and span 0.75 eV, or 33% of r²SCAN+rVV10's value. RPBE, without dispersion, has the same sign as r²SCAN+rVV10."}], "states": {"about": "All of these are r²SCAN+rVV10's, unless a key names another method. An atom's number is its place in the cell, and a bonded neighbour is any atom within about 1.3 times the sum of the covalent radii. A slab's gap and edges are those of the whole thin slab at its k-points, surface states and underside included, so they aren't the material's own. Where a molecule has no bound empty level, its LUMO is a state of its box. The dipole is the whole cell's, and is positive where its positive end is on top. Numbers differ from state to state. Positions are those of the reacting atom, its ligands and their bonded neighbours, or of the atoms around a vacancy, with the vacuum along +z.", "each": [{"state": "the starting surface", "formula": "Zn₄₉F₉₈", "bonded_neighbours_Å": {"Zn145": "F146 1.90, F147 1.90, F131 2.05, F130 2.05, F100 2.15"}, "bonds_that_tie_it_to_the_surface_Å": {"Zn145": [1.9, 1.9, 2.05, 2.05, 2.15]}, "bader_charges_e": {"Zn145": 1.5}, "gap_eV": {"r²SCAN+rVV10": 3.8, "HSE06-D3(BJ)": 5.57}, "band_edges_from_the_vacuum_eV": {"r²SCAN+rVV10": {"highest_filled": -8.2, "lowest_empty": -4.39}, "HSE06-D3(BJ)": {"highest_filled": -9.48, "lowest_empty": -3.92}}, "dipole_e_Å": 0.12, "positions_Å": "F100 11.35 7.80 13.61; F130 13.14 6.45 15.10; F131 13.14 9.15 15.11; Zn145 11.72 7.80 15.73; F146 10.47 6.38 15.80; F147 10.47 9.23 15.80"}, {"state": "the surface with 1 OCH₃ on its Zn atom and 1 F fewer", "formula": "Zn₄₉CH₃OF₉₇", "other_starts_relaxed_by_dft_lie_higher_by_eV": [0.0, 0.0, 0.09], "bonded_neighbours_Å": {"Zn145": "O147 1.90, F146 1.93, F130 2.02, F131 2.12, F100 2.16"}, "bonds_that_tie_it_to_the_surface_Å": {"Zn145": [1.93, 2.02, 2.12, 2.16]}, "ligands'_bonds_to_metal_atoms_Å": ["OCH₃: O147–Zn44 1.96, O147–Zn145 1.90"], "rise_from_its_starting_place_Å": 0.01, "bader_charges_e": {"Zn145": 1.44, "O147": -1.18, "sum over the ligands": -0.6}, "gap_eV": {"r²SCAN+rVV10": 2.9, "HSE06-D3(BJ)": 4.26}, "dipole_e_Å": 0.33}, {"state": "the surface with 2 OCH₃ on its Zn atom and 2 F fewer", "formula": "Zn₄₉C₂H₆O₂F₉₆", "other_starts_relaxed_by_dft_lie_higher_by_eV": [0.03, 0.03, 0.12], "bonded_neighbours_Å": {"Zn144": "O151 1.89, O146 1.98, F145 1.94, F100 2.13, F130 2.31"}, "bonds_that_tie_it_to_the_surface_Å": {"Zn144": [1.94, 2.13, 2.31]}, "ligands'_bonds_to_metal_atoms_Å": ["OCH₃: O146–Zn24 2.12, O146–Zn26 2.13, O146–Zn144 1.98", "OCH₃: O151–Zn43 1.96, O151–Zn144 1.89"], "rise_from_its_starting_place_Å": 0.01, "bader_charges_e": {"Zn144": 1.4, "O146": -1.19, "O151": -1.17, "sum over the ligands": -1.23}, "gap_eV": {"r²SCAN+rVV10": 2.95, "HSE06-D3(BJ)": 4.32}, "band_edges_from_the_vacuum_eV": {"r²SCAN+rVV10": {"highest_filled": -6.89, "lowest_empty": -3.94}, "HSE06-D3(BJ)": {"highest_filled": -7.77, "lowest_empty": -3.45}}, "dipole_e_Å": 0.52, "positions_Å": "Zn24 13.43 7.79 13.68; Zn26 13.22 10.87 14.04; Zn43 9.99 6.20 13.99; F100 11.35 7.88 13.62; F130 13.14 6.37 15.07; Zn144 11.61 7.96 15.74; F145 10.28 9.39 15.77; O146 13.13 9.14 15.28; C147 14.04 9.20 16.40; H148 13.56 9.73 17.23; H149 14.33 8.20 16.71; H150 14.94 9.76 16.13; O151 10.45 6.48 15.88; C152 9.35 6.54 16.80; H153 8.78 7.46 16.68; H154 8.68 5.69 16.62; H155 9.73 6.47 17.82"}, {"state": "CH₃OH", "formula": "CH₄O", "bonded_neighbours_Å": {"H1": "O2 0.96"}, "bader_charges_e": {"H1": 0.56, "O2": -1.11}}, {"state": "HF", "formula": "HF", "bonded_neighbours_Å": {"H1": "F2 0.92"}, "bader_charges_e": {"H1": 0.72, "F2": -0.72}}, {"state": "the surface without its Zn atom and 2 F", "formula": "Zn₄₈F₉₆", "bonded_neighbours_Å": {"F100": "Zn43 2.00, Zn44 2.00, Zn24 2.08", "F130": "Zn24 1.93, Zn22 1.93", "F131": "Zn24 1.93, Zn26 1.93", "Zn43": "F87 1.96, F100 2.00, F97 2.00, F120 2.00, F123 2.00", "Zn44": "F91 1.96, F103 2.00, F100 2.00, F123 2.00, F126 2.00"}, "gap_eV": {"r²SCAN+rVV10": 3.8, "HSE06-D3(BJ)": 5.56}, "dipole_e_Å": -0.01, "positions_Å": "Zn43 9.97 6.24 13.81; Zn44 9.97 9.36 13.81; F100 11.21 7.80 13.89; F130 13.21 6.24 15.13; F131 13.22 9.36 15.13"}, {"state": "Zn(OCH₃)₂", "formula": "ZnC₂H₆O₂", "bonded_neighbours_Å": {"Zn1": "O7 1.75, O2 1.75"}, "bader_charges_e": {"Zn1": 1.2, "O2": -1.15, "O7": -1.15}, "homo_lumo_gap_eV": {"r²SCAN+rVV10": 4.78, "HSE06-D3(BJ)": 5.8}, "positions_Å": "Zn1 7.87 9.32 7.26; O2 8.37 7.73 7.78; C3 8.06 7.20 9.06; H4 8.47 6.19 9.10; H5 6.98 7.14 9.24; H6 8.52 7.78 9.87; O7 7.32 10.83 6.57; C8 8.05 12.03 6.65; H9 7.46 12.81 6.16; H10 9.02 11.97 6.14; H11 8.23 12.35 7.68"}, {"state": "ZnF₂", "formula": "ZnF₂", "bonded_neighbours_Å": {"Zn1": "F3 1.71, F2 1.71"}, "bader_charges_e": {"Zn1": 1.36, "F3": -0.68}}, {"state": "Si(CH₃)₃(OCH₃)", "formula": "SiC₄H₁₂O", "bonded_neighbours_Å": {"Si1": "O14 1.65, C6 1.86, C10 1.87, C2 1.87"}, "bader_charges_e": {"Si1": 3.05, "C10": -0.73, "O14": -1.42}}, {"state": "SiF(CH₃)₃", "formula": "SiC₃H₉F", "bonded_neighbours_Å": {"Si1": "F2 1.61, C11 1.86, C3 1.86, C7 1.86"}, "bader_charges_e": {"Si1": 3.06, "F2": -0.88, "C11": -0.75}}]}, "run_times": ["r²SCAN+rVV10 relaxation in our DFT code, with the learned potential PET-MAD choosing the steps, 11 runs (144 to 155 atoms): 62 to 196 s each on 16 vCPUs (AMD EPYC, Intel Xeon).", "r²SCAN+rVV10 single point in our DFT code, with a search for lower electronic states, 11 runs (144 to 155 atoms): 62 to 480 s each on 16 vCPUs (AMD EPYC, Intel Xeon).", "search for low forms with the learned potential PET-MAD and D3(BJ), 8 runs (144 to 155 atoms): 1,285 to 5,389 s each on 16 vCPUs (AMD EPYC, Intel Xeon).", "rev-vdW-DF2 single point in our DFT code, with a search for lower electronic states, 5 runs (144 to 155 atoms): 82 to 234 s each on 16 vCPUs (AMD EPYC, Intel Xeon).", "RPBE single point in our DFT code, with a search for lower electronic states, 5 runs (144 to 155 atoms): 43 to 152 s each on 16 vCPUs (AMD EPYC, AMD EPYC 9755, Intel Xeon).", "HSE06-D3(BJ) single point in our DFT code, with a search for lower electronic states, 4 runs (144 to 155 atoms): 328 to 779 s each on 16 vCPUs (AMD EPYC, Intel Xeon).", "ωB97M-V single point in our DFT code, with a search for lower electronic states, 3 runs (144 to 147 atoms): 1,286 to 1,938 s each on 16 vCPUs (AMD EPYC, Intel Xeon).", "HSE06-D3(BJ) single point in our DFT code, with a search for lower electronic states (151 atoms): 21 s on one H100.", "ωB97M-V single point in our DFT code, with a search for lower electronic states, 2 runs (151 to 155 atoms): 46 to 51 s each on one H100.", "a run of our DFT code that needed more memory (155 atoms): 1,542 s on 16 vCPUs (Intel Xeon).", "search for a molecule's low forms with the learned potential OrbMol-v2, 6 runs (2 to 18 atoms): 9 to 34 s each on 8 vCPUs (AMD EPYC, Intel Xeon).", "r²SCAN+rVV10 relaxation of a molecule in our DFT code, with the learned potential OrbMol-v2 choosing the steps, 6 runs (2 to 18 atoms): 12 to 41 s each on 16 vCPUs (AMD EPYC).", "r²SCAN+rVV10 single point of a molecule in our DFT code, with a search for lower electronic states, 6 runs (2 to 18 atoms): 30 to 84 s each on 8 vCPUs (AMD EPYC).", "rev-vdW-DF2 single point of a molecule in our DFT code, with a search for lower electronic states, 6 runs (2 to 18 atoms): 16 to 53 s each on 8 vCPUs (AMD EPYC).", "RPBE single point of a molecule in our DFT code, with a search for lower electronic states, 6 runs (2 to 18 atoms): 9 to 28 s each on 8 vCPUs (AMD EPYC).", "HSE06-D3(BJ) single point of a molecule in our DFT code, with a search for lower electronic states, 4 runs (2 to 14 atoms): 19 to 38 s each on 8 vCPUs (AMD EPYC).", "ωB97M-V single point of a molecule in our DFT code, with a search for lower electronic states, 3 runs (2 to 6 atoms): 60 to 80 s each on 8 vCPUs (AMD EPYC).", "HSE06-D3(BJ) single point of a molecule in our DFT code, with a search for lower electronic states, 2 runs (11 to 18 atoms): 10 to 13 s each on one H200.", "ωB97M-V single point of a molecule in our DFT code, with a search for lower electronic states, 3 runs (11 to 18 atoms): 14 to 20 s each on one H200.", "a run of our DFT code that needed more memory (14 atoms): 55 s on 8 vCPUs (AMD EPYC).", "r²SCAN+rVV10 single point of the bulk crystal in our DFT code, with a search for lower electronic states (6 atoms): 3 s on 16 vCPUs (AMD EPYC).", "rev-vdW-DF2 single point of the bulk crystal in our DFT code, with a search for lower electronic states (6 atoms): 4 s on 16 vCPUs (AMD EPYC).", "RPBE single point of the bulk crystal in our DFT code, with a search for lower electronic states (6 atoms): 3 s on 16 vCPUs (AMD EPYC).", "HSE06-D3(BJ) single point of the bulk crystal in our DFT code, with a search for lower electronic states (6 atoms): 47 s on 16 vCPUs (AMD EPYC).", "ωB97M-V single point of the bulk crystal in our DFT code, with a search for lower electronic states (6 atoms): 15 s on one H200."]}